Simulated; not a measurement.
{"formula": "AgCuFeO4", "space_group": "C2/m", "property": "Bader charges", "method": {"name": "r²SCAN+U (U = 3 eV on Cu and 2.5 eV on Fe), with Bader's analysis of the density", "program": "our DFT code", "known_error": "In our tests on over 100 crystals, our DFT code's and VASP's mean charges of an element differed by 0.01 e in the median, and by about 0.3 e at most, in perchlorates, where our DFT code's match a calculation with all the electrons."}, "notes": ["A Bader charge is not an oxidation state: in a salt it's usually smaller, and in an alloy it also counts how the atoms share the space.", "Our own script averages the atoms' charges, and gives any maximum of the density on a bond between two like atoms of a non-metal or metalloid to those atoms.", "The remaining notes are on the crystal's structure and ground state.", "In our tests on oxides, the gap in r²SCAN with a U missed measured ones by 0.5 eV on average, and was about as often too wide as too narrow.", "r²SCAN+U can choose the wrong magnetic order, or give one to a crystal that really has none."], "structure": {"cell": {"a": 11.459, "b": 5.741, "c": 5.52, "beta": 115.61}, "sites": [["Ag", "4i", 0.4017, 0, 0.6165], ["Cu", "2a", 0, 0, 0], ["Cu", "2c", 0, 0, 0.5], ["Fe", "4e", 0.25, 0.25, 0], ["O", "4i", 0.2444, 0, 0.2155], ["O", "4i", 0.264, 0, 0.7963], ["O", "8j", 0.0395, 0.2082, 0.7851]], "relaxed_in": "r²SCAN+U (U = 3 eV on Cu and 2.5 eV on Fe)", "starting_structure": "a calculated one, made by putting other elements into a structure from the Materials Project or the Crystallography Open Database and relaxing it with the learned potential PET-OMat"}, "values": {"mean_charges_e": {"Ag": 0.84, "Cu": 1.24, "Fe": 1.93, "O": -1.0}, "mean_basin_volumes_Å3": {"Ag": 17.4, "Cu": 9.6, "Fe": 7.3, "O": 11.9}}, "ground_state": {"method": "r²SCAN+U", "program": "our DFT code", "energy_above_hull_meV_per_atom": 115, "magnetic_order": "antiferromagnetic"}, "notes_on_the_results": {"notes": ["The remaining notes are on the crystal's structure and ground state.", "The crystal's relaxation began in space group Imma with 14 atoms in the primitive cell, and didn't keep that symmetry."]}, "run_times": {"this_property": ["Our DFT code, r²SCAN+U single point with Bader charges (28 atoms, 128 k-points, spin-polarised): 83 s on 16 vCPUs (AMD EPYC)."]}}